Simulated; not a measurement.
{"formula": "LuN", "space_group": "Fm-3m", "property": "relaxed structure and ground state", "method": {"name": "r²SCAN+rVV10", "program": "dft", "in_general": "The crystal is relaxed with density functional theory in a plane-wave PAW code, using r²SCAN+rVV10, with spin. That is r²SCAN, a meta-GGA functional, with the nonlocal rVV10 term for dispersion forces. DFT starts from a learned potential's guess (PET-MAD or PET-OMat) where that lies near the starting structure, and from the starting structure too where the guess goes far. A few collinear magnetic orders are tried wherever a moment survives, and the relaxation keeps the starting symmetry unless such an order lowers it. All this is at 0 K, for perfectly ordered crystals, without zero-point energy, spin–orbit coupling or a Hubbard U."}, "values": {"volume_Å3_per_atom": 13.16, "density_g_per_cm3": 11.92, "formation_energy_eV_per_atom": -2.157, "cohesive_energy_eV_per_atom": 6.85, "band_gap_eV": 0.13, "least_direct_gap_eV": 0.82, "magnetic_order": "none"}, "structure": {"cell": {"a": 4.722}, "sites": [["Lu", "4a", 0, 0, 0], ["N", "4b", 0.5, 0.5, 0.5]], "relaxed_in": "r²SCAN+rVV10", "starting_structure": "a measured one from the Crystallography Open Database", "before_relaxation": {"space_group": "Fm-3m", "cell": {"a": 4.766}, "sites": [["Lu", "4a", 0, 0, 0], ["N", "4b", 0.5, 0.5, 0.5]]}}, "measured": ["Measured at an unlisted temperature: a = 4.766 Å (Wyckoff, Crystal Structures, volume 1, 1963; COD 9008670). The relaxed volume is 2.7% smaller."], "notes_on_the_results": {"notes": ["Relaxed LuN: space group Fm-3m, 2 atoms in the primitive cell, 13.16 Å³ per atom, 11.92 g/cm³", "Neighbours: Lu has 6 N at 2.36 Å and 12 Lu at 3.34 Å [LuN₆ octahedron]. N has 6 Lu at 2.36 Å.", "Formation energy: −2.157 eV per atom, from hcp Lu (space group P6_3/mmc, ferromagnetic in r²SCAN+rVV10, unlike the real metal; the moments lower it by about 25 meV per atom) and N₂ molecules.", "Magnetism: no moments survive from a start with parallel spins.", "Band gap (r²SCAN+rVV10): 0.13 eV, indirect, from Γ to X. The least direct gap is 0.82 eV, at X."]}, "run_times": {"this_calculation": ["r²SCAN+rVV10 single point, 5 runs (2 atoms): from 3 s (432 k-points, light settings) to 5 s (3,456 k-points) on 4 vCPUs (Intel Xeon), summing to 20 s.", "r²SCAN+rVV10 relaxation (2 atoms, 9×9×9 k-mesh, 4 steps): 5 s on 4 vCPUs (Intel Xeon).", "r²SCAN+rVV10 single point with band energies, 2 runs (2 atoms, 9×9×9 k-mesh): 4 s (bands at 146 k-points) and 5 s (bands at 5 k-points) on 4 vCPUs (Intel Xeon).", "Together these used 2.3 vCPU-minutes."]}}